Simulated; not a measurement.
{"formula": "La4Sn2Sb", "space_group": "I-42d", "property": "Mössbauer parameters", "of": {"nucleus": "119Sn"}, "method": {"name": "r²SCAN", "program": "dft", "known_error": "In our tests its isomer shifts missed 27 measured ones by 0.12 mm/s on average, and its splittings were typically a quarter off, and too large for tin(II)."}, "notes": ["The parameters are for atoms at rest. Velocities are for the γ ray of 23.87 keV. The splitting has the sign of eQVzz, for the excited level's tabulated quadrupole moment Q of −132 mb (Stone, IAEA, INDC(NDS)-0833, 2021).", "The hyperfine field rests on the calculated magnetic order, leaves out its orbital and dipolar parts, and isn't given as a value. At Sb in Pd₂MnSb it was 15% too large (Phys. Rev. C 13, OSTI 7362589).", "The isomer shift is against CaSnO₃ or SnO₂, from the density at the nucleus by a straight line that is fitted to the measured shifts of 27 sites. How well it ranks similar crystals hasn't been tested.", "Spin–orbit coupling is left out, which can move the gradients at and beside Sn and Sb. In our tests it moved some heavy elements' by next to nothing, and Bi's in Bi₂Se₃ by over half.", "The gradients are those of the magnetic state, whose order, uneven filling of the orbitals or slight distortion can give a site a gradient or an asymmetry that the structure's symmetry forbids."], "caution": "The crystal's structure or ground state is in some doubt; see the notes after the results.", "structure": {"cell": {"a": 9.813, "c": 9.794}, "sites": [["La", "16e", 0.0708, 0.1807, 0.3061], ["Sn", "8d", 0.3741, 0.25, 0.125], ["Sb", "4a", 0, 0, 0]], "relaxed_in": "r²SCAN", "starting_structure": "a calculated one, made by putting other elements into a structure from the Materials Project or the Crystallography Open Database and relaxing it with the learned potential PET-OMat"}, "values": {"sites": {"Sn": {"isomer_shift_mm_per_s": 1.91, "quadrupole_splitting_mm_per_s": -0.4, "Vzz_1e21_V_per_m2": 4.78, "asymmetry": 0.31, "Vzz_axis": "at right angles to c", "contact_hyperfine_field_T": null}}}, "ground_state": {"method": "r²SCAN", "program": "dft", "energy_above_hull_meV_per_atom": 2, "magnetic_order": "ferromagnetic", "kind_of_order_is_decided_in_this_method": false}, "notes_on_the_results": {"notes": ["At Sn the calculation gives a contact hyperfine field of −3.0 T, counted as positive along the crystal's net spin moment.", "By Löwdin's projections, Sn's valence shell holds 1.40 s and 3.20 p electrons, of which the p orbital along the axis of Vzz holds 1.07 electrons, and the two across it 1.07 each on average. These counts move charge from anions to cations, so they compare only between sites with like neighbours, and to about 0.03 electron. In our tests an imbalance of under 0.2 electron followed the gradient poorly. In a few test crystals an s electron was worth about +3.6 mm/s of shift, and a p electron −0.4.", "The remaining notes are on the crystal's structure and ground state.", "The magnetic order is undecided, since the lowest states are too close to rank with confidence. DFT often gives a metal weak moments that the real one lacks, so this one's may not be real."]}, "run_times": {"this_property": ["r²SCAN single point with electric field gradients, 2 runs (14 atoms, spin-polarised): 57 s (192 k-points) and 2.0 min (8×8×8 k-mesh) on 16 vCPUs (AMD EPYC).", "r²SCAN single point (14 atoms, 192 k-points, spin-polarised): 78 s on 16 vCPUs (AMD EPYC).", "Together these used 69 vCPU-minutes."]}}